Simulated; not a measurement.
{"formula": "NiTiO3", "space_group": "R-3", "property": "the optical frequencies, with the atoms that move in each", "method": {"name": "lattice dynamics at Γ, starting from the crystal as relaxed in vdW-DF-cx", "program": "VASP 6.6.1", "run_in": "vdW-DF-cx", "as_run": ["VASP calculated the vibrations at Γ from displacements in vdW-DF-cx, for the relaxed crystal, in its magnetic order."], "in_general": "The harmonic frequencies at the zone centre of the primitive cell are calculated in the ground state's own method and magnetic order, for a metal or an insulator. They leave out the longitudinal shift, anharmonicity and the rest of the zone, so they can't show that a crystal is stable. Against 15 or more crystals' measurements, r²SCAN's and HSE06's highest frequency was typically 2 or 3% off, more if soft. Our DFT code gives the force constants, or VASP the forces on displaced atoms, from which our own scripts take them. The scripts impose the crystal's symmetry and the acoustic sum rule, and find the modes."}, "notes": ["VASP calculated the vibrations at Γ from displacements in vdW-DF-cx, for the relaxed crystal, in its magnetic order."], "structure": {"cell": {"a": 5.018, "c": 13.589}, "sites": [["Ni", "6c", 0, 0, 0.1513], ["Ti", "6c", 0, 0, 0.356], ["O", "18f", 0.0113, 0.6976, 0.2522]], "relaxed_in": "vdW-DF-cx", "starting_structure": "a measured one from the Crystallography Open Database"}, "values": {"lowest_optical_vibration_at_Γ_in_cm⁻¹": 195, "highest_vibration_at_Γ_without_the_longitudinal_shift_in_cm⁻¹": 657}, "notes_on_the_results": {"notes": ["Optical vibrations at Γ in cm⁻¹, each with the element that has the largest share of its kinetic energy: 195 (80% Ni), 223 (79% Ti), 230 (×2, 84% Ni), 231 (×2, 50% Ti), 270 (51% Ni), 282 (×2, 92% O), 307 (×2, 79% O), 334 (×2, 55% Ti), 343 (50% O), 382 (98% O), 412 (×2, 94% O), 440 (×2, 77% O), 461 (96% O), 468 (75% O), 529 (×2, 87% O), 589 (×2, 87% O), 636 (97% O), 657 (99% O). In a polar crystal these are the transverse frequencies.", "Each element's frequency in cm⁻¹, if one of its atoms moved in every primitive cell, all in step, with the other atoms held, as a root mean square over sites and directions: Ni 228, Ti 319 and O 443. The root mean square of all the frequencies at Γ, with the three acoustic ones as zero, is 385 cm⁻¹."]}, "run_times": {"this_calculation": ["VASP, vdW-DF-cx forces in one displaced cell for Γ phonons, 10 runs (20 atoms, 108 k-points, spin-polarised): 9.0 to 16 min each on 16 vCPUs, summing to 2.0 h."]}}